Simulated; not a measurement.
{"property": "how strain changes a point defect's energies", "host": "θ-phase CuAl2", "formula": "CuAl2", "defect": "Mo on a site of Cu", "symbol": "Mo_Cu", "method": "Plane-wave PAW DFT, in a supercell of 96 sites with 6×6×6 k-points, Methfessel–Paxton smearing of 0.2 eV and the defect's own symmetry, at 0 K and without vibrations, dispersion or spin–orbit coupling. It started on that site and was rattled and relaxed, and no other site was searched. PBEsol relaxed the atoms to 0.005 eV/Å without strain, and to 0.01 at each strain of the series. r²SCAN and RPBE each moved the atoms again, without strain. Each method has its own lattice and elastic constants, and its cutoff's middle is 390 eV in PBEsol, 450 eV in r²SCAN and 390 eV in RPBE. Each relaxed cell was searched for lower electronic states of that symmetry. A strained one starts from the unstrained structure and magnetic order, so another form may come lower under strain. Dipoles come from the stress less the perfect supercell's, averaged over the defect's own symmetry.", "known_error": "On about 4×4×4 k-points the main method (PBEsol, or RPBE in Fe, Co and Ni) missed 63 measured volumes of solutes and vacancies in elemental metals by just over 25% of their mean size on average, with every clear sign right, which narrowly fails a mark that was set beforehand. It was worst in iron and for both vacancies that were checked, whose contractions came out about twice the measured ones. No compound was checked. The series' departures from straight lines depend on the k-mesh, and are unsure.", "definitions": "Strain and stress are positive in tension. The conventional cell's a lies along x and its b in the plane of x and y, and tensors are listed as xx, yy, zz, yz, xz and xy. The elastic dipole is minus the formation energy's slope in the strain, with the atoms' chemical potentials fixed. The relaxation volume is that energy's slope in the pressure, where 1 Å³ is 6.24 meV/GPa. It's the crystal's change of volume at a fixed number of sites. An atom's listed neighbours are only its nearest, and may leave out bonds that are over about a tenth longer. Under biaxial strain the crystal is a film on the named plane with a free face, and under uniaxial stress a bar along the named direction with free sides, both by linear elasticity.", "notes": ["In this host the slopes under biaxial strain or uniaxial stress may depend on the k-mesh. In three of eight repeats on a finer k-mesh in non-cubic metals, a single defect's slope under biaxial strain or uniaxial stress moved by 12 to 17%, while its volume held."], "host_crystal": {"space_group": "I4/mcm", "a_b_c_Å": {"PBEsol": [5.999, 5.999, 4.818], "r²SCAN": [6.001, 6.001, 4.8], "RPBE": [6.107, 6.107, 4.913]}, "volume_per_atom_Å3": {"PBEsol": 14.45, "r²SCAN": 14.4, "RPBE": 15.27}, "bulk_modulus_GPa": {"PBEsol": 109, "r²SCAN": 114, "RPBE": 94}, "elastic_constants_in_PBEsol_GPa": {"C11": 186, "C12": 78, "C13": 65, "C33": 194, "C44": 33, "C66": 54}}, "structure_in_PBEsol": {"point_group_within_0.04_Å": "422", "in_words": "One Mo has 2 Cu at 2.48 Å and 8 Al at 2.60 Å, and lies on a site of Cu, which in the perfect crystal has 10 neighbours at a mean 2.53 Å.", "nearest_atoms_Å": ["Mo 0.00 0.00 0.00", "Cu 0.00 0.00 2.48", "Cu 0.00 0.00 -2.48", "Al 2.09 -0.97 1.20", "Al 2.09 0.97 -1.20", "Al 0.97 2.09 1.20", "Al -2.09 0.97 1.20", "Al -0.97 -2.09 1.20", "Al 0.97 -2.09 -1.20", "Al -0.97 2.09 -1.20", "Al -2.09 -0.97 -1.20"]}, "Bader_charges_and_volumes_in_PBEsol": "Mo -2.46 e and 26.3 Å³; the perfect host's Al +0.90 e and 11.9 Å³; the perfect host's Cu -1.81 e and 19.5 Å³", "elastic_dipole_eV": {"PBEsol": [6.3, 6.3, 5.5, 0.0, 0.0, 0.0], "r²SCAN": [7.1, 7.1, 6.3, 0.0, 0.0, 0.0], "RPBE": [5.5, 5.5, 4.4, 0.0, 0.0, 0.0]}, "relaxation_volume_Å3": {"PBEsol": 8.8, "r²SCAN": 9.6, "RPBE": 8.7}, "slopes_of_the_formation_energy": {"meV_per_%_of_biaxial_strain": {"(0 0 1)": {"PBEsol": -89, "r²SCAN": -99, "RPBE": -82}}, "meV_per_%_of_strain_under_uniaxial_stress": {"[1 0 0]": {"PBEsol": -29, "r²SCAN": -31, "RPBE": -26}}}, "agreement_of_the_methods": "Each of the defect's volumes and slopes has 3 methods. Of the 3 that aren't close to zero, they agree on every sign, and their range is a median 15% of the largest size.", "series_in_PBEsol": {"hydrostatic_pressure": {"volume_change_%": [-1.5, 0.0, 1.5], "pressure_GPa": [1.69, 0.0, -1.58], "defect": {"change_in_formation_energy_meV": [93, 0, -88], "mean_distance_from_Mo_to_its_2_nearest_Cu_Å": [2.472, 2.484, 2.497]}}, "biaxial_strain_on_(0 0 1)": {"strain_%": [-2.0, -1.0, 0.0, 1.0, 2.0], "stress_GPa": [-4.53, -2.26, 0.0, 2.13, 4.16], "volume_change_per_unit_strain": 1.33, "defect": {"change_in_formation_energy_meV": [188, 92, 0, -91, -188], "mean_distance_from_Mo_to_its_2_nearest_Cu_Å": [2.524, 2.503, 2.484, 2.466, 2.447]}}, "uniaxial_stress_along_[1 0 0]": {"strain_%": [-1.0, 0.0, 1.0], "stress_GPa": [-1.43, 0.0, 1.45], "volume_change_per_unit_strain": 0.44, "defect": {"change_in_formation_energy_meV": [28, 0, -31], "mean_distance_from_Mo_to_its_2_nearest_Cu_Å": [2.491, 2.484, 2.478]}}}, "run_times": ["PBEsol relaxation, in the DFT code (96 atoms): 20 s on 32 vCPUs (AMD EPYC).", "PBEsol relaxation and search for lower states of the perfect supercell, in the DFT code (96 atoms): 37 s on 32 vCPUs (AMD EPYC).", "PBEsol relaxation and search for lower states, in the DFT code (96 atoms): 229 s on 32 vCPUs (AMD EPYC).", "PBEsol relaxations and searches for lower states under strain of the perfect supercell, in the DFT code, 3 runs (96 atoms): 70 to 139 s each on 32 vCPUs (AMD EPYC).", "PBEsol relaxations and searches for lower states under strain, in the DFT code, 3 runs (96 atoms): 487 to 1,021 s each on 32 vCPUs (AMD EPYC, Intel Xeon).", "r²SCAN relaxation and search for lower states of the perfect supercell, in the DFT code (96 atoms): 51 s on 32 vCPUs (AMD EPYC).", "r²SCAN relaxation and search for lower states, in the DFT code (96 atoms): 426 s on 32 vCPUs (AMD EPYC).", "RPBE relaxation and search for lower states of the perfect supercell, in the DFT code (96 atoms): 33 s on 32 vCPUs (AMD EPYC).", "RPBE relaxation and search for lower states, in the DFT code (96 atoms): 272 s on 32 vCPUs (AMD EPYC)."]}